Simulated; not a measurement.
{"formula": "AlVTe2O8", "space_group": "P2_1/c", "property": "the band gap as a Kohn–Sham gap plus an explicit derivative discontinuity", "method": {"name": "the GLLB-SC potential, starting from the crystal as relaxed in r²SCAN+rVV10", "program": "GPAW 26.7.0", "run_in": "GLLB-SC", "in_general": "Kuisma and colleagues' potential (2010) models exact exchange, and jumps when an electron is added. It runs self-consistently on the ground state's structure, in any antiferromagnetic order, without spin–orbit coupling. Against measured gaps (Tran and Blaha's list, 2017), at measured cells, ours err by 0.35 eV without bias for 29 common s–p semiconductors. They average 0.8 eV too high for 19 wide-gap insulators, and 0.9 too low for four copper(I) compounds. GPAW gives the levels and the discontinuity, and our own scripts find the band edges. Any check in JDFTx uses pseudopotentials from an atomic solver of our own, since it can't read GPAW's files."}, "values": {"band_gap_in_GLLB-SC_in_eV": 3.91, "excess_of_the_least_direct_gap_over_the_band_gap_in_GLLB-SC_in_eV": 0}, "structure": {"cell": {"a": 7.846, "b": 4.8, "c": 17.574, "beta": 113.23}, "sites": [["Al", "4e", 0.011, 0.2498, 0.1758], ["V", "4e", 0.2766, 0.2272, 0.4288], ["Te", "4e", 0.205, 0.6723, 0.0675], ["Te", "4e", 0.3339, 0.7373, 0.7796], ["O", "4e", 0.0332, 0.0798, 0.5796], ["O", "4e", 0.0989, 0.0449, 0.9008], ["O", "4e", 0.0991, 0.5689, 0.2501], ["O", "4e", 0.2226, 0.5675, 0.8624], ["O", "4e", 0.2342, 0.0769, 0.2148], ["O", "4e", 0.3335, 0.1094, 0.5336], ["O", "4e", 0.3738, 0.6116, 0.1795], ["O", "4e", 0.4522, 0.1234, 0.9196]], "relaxed_in": "r²SCAN+rVV10", "starting_structure": "a measured one from the Crystallography Open Database"}, "notes_on_the_results": {"notes": ["Band gap in GLLB-SC, by GPAW, on the structure that r²SCAN+rVV10 gave: 3.91 eV, direct, at a point near k = (0.5, 0, −0.24). Here k is in the reciprocal axes of the conventional cell.", "The Kohn–Sham levels lie 3.07 eV apart, and the derivative discontinuity raises the empty ones by 0.85 eV.", "Band gap in r²SCAN+rVV10 itself, by our DFT code in the ground state: 2.94 eV, indirect, from a point near k = (0, 0.29, 0) to the zone-boundary point k = (0.5, 0, −0.5)."]}, "run_times": {"this_calculation": ["GPAW, GLLB-SC ground state and band-edge search (48 atoms, 18 k-points): 82 min on 16 vCPUs (AMD EPYC)."]}}